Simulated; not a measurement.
{"subject": "β-Ga₂O₃ with B on 8.33% of the Ga sites (3.2×10²¹ cm⁻³)", "series": ["Dopants on 8.33% of the Ga sites of β-Ga₂O₃ (3.2×10²¹ cm⁻³)", "B on Ga in β-Ga₂O₃"], "host": {"name": "β-Ga₂O₃", "space_group": "C2/m", "conventional_vectors_ang": {"a": [12.256, 0.0, 0.005], "b": [0.0, 3.04, 0.0], "c": [-1.389, 0.0, 5.641]}, "about": "Its lattice was relaxed beforehand in our DFT code, with r²SCAN.", "conduction_edge_at": "Γ", "valence_edge_at": "a point 0.70 Å⁻¹ from Γ"}, "cell": {"about": "One neutral dopant in a periodic cell with the undoped lattice, so the dopants form an ordered array, all of them substitutional, with no pairs, clusters or compensating defects. It doesn't show whether so much can be dissolved, or how much of it would be active in a real sample. In particular, one neutral dopant can't form a negative DX centre by taking another's electron.", "formula": "Ga11O18B", "nearest_dopants_apart_ang": 5.8, "vectors_ang": [[-1.389, 0.0, 5.641], [6.128, 4.56, 0.002], [-6.128, 4.56, -0.002]]}, "structure": {"method": "r²SCAN in VASP 6.6.1 (our patched build), on a k-mesh of 4×4×4, shifted off Γ, with our own optimiser. PBEsol first relaxed 7 starts with no symmetry in a cell of 60 atoms: the dopant on each of the 2 distinct sites, and on the best one or two, with its neighbours moved out or in, with a bond broken in either of two ways, and shaken. r²SCAN then relaxed the lowest few there, each with the symmetry that it nearly had, and the best once more with no symmetry and a bond stretched. The lowest, and up to three others that might be lower at this concentration, were then relaxed in this cell. A form with less symmetry is taken only if it's lower by about 0.03 eV. In r²SCAN, a dopant whose valence differs from the replaced atom's began with a moment, and unless one is given lost it, or was lower without it. A hybrid's own relaxation, which wasn't run, might trap a carrier that this leaves free.", "site": "Ga 4i, beside 4 O", "point_group": "m", "keeps_the_site's_symmetry": true, "dopant's_move_ang": 0.55, "bonds_ang": ["O 1.374", "O 1.421", "O 1.421", "O 2.638"], "the_replaced_atom's_bonds_ang": ["O 1.836", "O 1.841", "O 1.841", "O 1.869"], "atoms_near_the_dopant_ang": ["B 0.000 0.000 0.000", "O 0.735 0.000 1.161", "O -0.479 1.229 -0.528", "O -0.479 -1.228 -0.528", "O 1.906 0.000 -1.824", "O -2.872 0.000 0.229"]}, "lattice_strain": {"method": "r²SCAN in VASP 6.6.1 (our patched build): the doped cell's stress, less the undoped cell's and corrected for the plane waves' cutoff and the forces left on its atoms, over the host's stiffness. This is the strain that would free the cell, to first order, averaged over the dopant's orientations. It includes the free carriers' own effect. The bands below are at the undoped lattice, and the gap's further change is the undoped host's under this strain, in r²SCAN.", "known_error": "Against measured lattices, for 17 dopants in Si, Ge, diamond, GaAs, GaSb and two oxides, the median error in the strain over the dopants' density was 0.25 Å³, or 9%, with every sign right, which passed our check. In those oxides, Nb's in SrTiO₃ was 1% too large, and Sn's in In₂O₃ 37% too small. It has no layered host.", "mean_linear_strain_percent": -0.492, "by_axis_percent": {"along a": 1.085, "along b": -2.054, "normal to a and b": -0.508}, "linear_strain_over_the_dopants'_density_ang3": -1.55, "gap's_further_change_eV": 0.098}, "bands": {"method": "Each method is a self-consistent run in VASP 6.6.1 (our patched build) on the structure above, with a Gaussian smearing of 0.08 eV and no spin–orbit coupling. Our own script unfolds its orbitals by projecting them on the host's Bloch states. A doped cell's band edge is where most of the weight of the host's edge state has gone, so the dopant's own states may lie in the gap beyond it. Where the dopant splits degenerate states, an edge or valley is the mean of those that fold onto one k-point of the cell. Changes are from the same cell with no dopant, and an edge's own shift is against the mean potential at the cores of the host's atoms beyond the dopant's neighbours. A share on an atom is that of the weight within all the atoms' spheres. Carriers count as free where over half of their orbital (or 35%, if that gives a whole number of them) lies on the host's few states nearest the edge, or nearly all on its nearest dozen, and the edge itself holds some. Two filled orbitals that share one such state evenly count as one. The plane waves reach 430 eV, with the PAW files B_GW, Ga_d_GW and O_GW. The array folds host states near the conduction edge onto each other, and the dopant's self-consistent potential mixes them. The scattering potential is the root-mean-square matrix element between those that first become nearly level, about 1.74 eV from the edge and 0.87 Å⁻¹ apart, times the cell's volume. Where a second band is nearly level at the same wavevector, the mean includes the element with it too, which may be zero by symmetry. In the Born approximation the rate of scattering between them goes as its square. It isn't a mobility, and says nothing of scattering between other states. It's left out where the dopant mixes them strongly with further levels.", "known_error": "For 11 isovalent dopants in tetrahedral hosts and In₂O₃, HSE06's change of gap, with the lattice free, always had the measured sign, and a median error of 0.02 eV, or 18% (15 to 34% in the meta-GGAs). It missed our check on the differences between one host's dopants. In our tests on F in ZnO and Al in Si, a cutoff of 620 eV with finer grids moved the meta-GGAs' change of gap, Fermi level and mass by at most 1%. For Al in 54 atoms of Si, a finer k-mesh moved HSE06's by 3%, 1% and under 1%. The array's shape matters. For 147 dopants in two shapes of cell, scaled to one concentration, r²SCAN's change of gap differed by a median of 0.012 eV (28% of it), and for one in ten by over 0.04 eV, or more than its own size. ", "HSE06, a screened hybrid": {"k_mesh": "3×3×3, through Γ", "spin": "It was run without spin.", "outcome": "It gives no free carriers.", "undoped_gap_eV": 4.151, "gap_change_eV": 0.158, "conduction_edge": {"shift_eV": 0.134, "weight_kept_percent": 94, "on_the_dopant_percent": 1.0}, "valence_edge": {"shift_eV": -0.024, "weight_kept_percent": 77, "on_the_dopant_percent": 0.0, "split_between": [{"shift_eV": -0.08, "weight_percent": 9}, {"shift_eV": -0.024, "weight_percent": 76}]}, "gap_between_the_cell's_filled_and_empty_bands_at_the_k_points_run_eV": 4.244, "conduction_band_at_the_level_that_one_electron_for_each_dopant_would_reach": {"slope_over_the_undoped_band's": 0.97, "with_only_the_seven_nearest_put_down_to_the_array": 0.96, "with_the_array's_own_slowing": 0.94, "weight_kept_percent": 89, "on_the_dopant_percent": 1.0, "mostly_in_its_shell": "s", "on_the_replaced_atom_when_undoped_percent": 3.6}, "scattering_potential_for_electrons_eV_ang3": 58.0, "notes": ["The cell's own gap is narrower than that between these edges, since other states lie between them."]}, "r²SCAN, a meta-GGA": {"k_mesh": "6×6×6, shifted off Γ", "spin": "It was run without spin.", "outcome": "It gives no free carriers.", "undoped_gap_eV": 2.965, "gap_change_eV": 0.157, "conduction_edge": {"shift_eV": 0.127, "weight_kept_percent": 94, "on_the_dopant_percent": 1.0}, "valence_edge": {"shift_eV": -0.03, "weight_kept_percent": 81, "on_the_dopant_percent": 0.0}, "gap_between_the_cell's_filled_and_empty_bands_at_the_k_points_run_eV": 3.025, "conduction_band_at_the_level_that_one_electron_for_each_dopant_would_reach": {"slope_over_the_undoped_band's": 0.97, "with_only_the_seven_nearest_put_down_to_the_array": 0.96, "with_the_array's_own_slowing": 0.94, "weight_kept_percent": 88, "on_the_dopant_percent": 1.0, "mostly_in_its_shell": "s", "on_the_replaced_atom_when_undoped_percent": 3.6}, "scattering_potential_for_electrons_eV_ang3": 57.0, "notes": ["The cell's own gap is narrower than that between these edges, since other states lie between them."]}, "TASK, a meta-GGA made for band gaps": {"k_mesh": "6×6×6, shifted off Γ", "spin": "It was run without spin.", "outcome": "It gives no free carriers.", "undoped_gap_eV": 4.06, "gap_change_eV": 0.172, "conduction_edge": {"shift_eV": 0.156, "weight_kept_percent": 93, "on_the_dopant_percent": 1.0}, "valence_edge": {"shift_eV": -0.017, "weight_kept_percent": 59, "on_the_dopant_percent": 0.0}, "gap_between_the_cell's_filled_and_empty_bands_at_the_k_points_run_eV": 4.14, "conduction_band_at_the_level_that_one_electron_for_each_dopant_would_reach": {"slope_over_the_undoped_band's": 0.97, "with_only_the_seven_nearest_put_down_to_the_array": 0.96, "with_the_array's_own_slowing": 0.93, "weight_kept_percent": 88, "on_the_dopant_percent": 0.9, "mostly_in_its_shell": "s", "on_the_replaced_atom_when_undoped_percent": 4.0}, "scattering_potential_for_electrons_eV_ang3": 61.0, "notes": ["The cell's own gap is narrower than that between these edges, since other states lie between them."]}, "LAK, a meta-GGA made for gaps and bonding": {"k_mesh": "6×6×6, shifted off Γ", "spin": "It was run without spin.", "outcome": "It gives no free carriers.", "undoped_gap_eV": 3.246, "gap_change_eV": 0.126, "conduction_edge": {"shift_eV": 0.1, "weight_kept_percent": 94, "on_the_dopant_percent": 1.1}, "valence_edge": {"shift_eV": -0.026, "weight_kept_percent": 78, "on_the_dopant_percent": 0.0, "split_between": [{"shift_eV": -0.084, "weight_percent": 7}, {"shift_eV": -0.026, "weight_percent": 78}]}, "gap_between_the_cell's_filled_and_empty_bands_at_the_k_points_run_eV": 3.277, "conduction_band_at_the_level_that_one_electron_for_each_dopant_would_reach": {"slope_over_the_undoped_band's": 0.97, "with_only_the_seven_nearest_put_down_to_the_array": 0.96, "with_the_array's_own_slowing": 0.94, "weight_kept_percent": 88, "on_the_dopant_percent": 1.0, "mostly_in_its_shell": "s", "on_the_replaced_atom_when_undoped_percent": 3.8}, "scattering_potential_for_electrons_eV_ang3": 57.0, "notes": ["The cell's own gap is narrower than that between these edges, since other states lie between them."]}, "agreement": "The methods agree on the number of free carriers. At the undoped lattice the gap widens in HSE06, r²SCAN, TASK and LAK."}, "run_times": ["PBEsol relaxation of a doped cell in VASP, 7 runs (60 atoms): 230 to 869 s each on 8 vCPUs (AMD EPYC).", "r²SCAN relaxation of a doped cell in VASP, 3 runs (60 atoms): 1,247 to 1,808 s each on 32 vCPUs (AMD EPYC).", "r²SCAN relaxation of a doped cell in VASP, 2 runs (30 atoms): 1,168 to 2,900 s each on 16 vCPUs (AMD EPYC).", "r²SCAN stress of the doped cell in VASP (30 atoms): 761 s on 16 vCPUs (Intel Xeon).", "r²SCAN stress of the undoped cell in VASP (30 atoms): 1,010 s on 16 vCPUs (AMD EPYC).", "r²SCAN bands of the doped cell in VASP (30 atoms): 576 s on 16 vCPUs (Intel Xeon).", "r²SCAN bands of the undoped cell in VASP (30 atoms): 907 s on 16 vCPUs (AMD EPYC).", "TASK bands of the doped cell in VASP (30 atoms): 528 s on 16 vCPUs (AMD EPYC).", "TASK bands of the undoped cell in VASP (30 atoms): 1,101 s on 16 vCPUs (AMD EPYC).", "LAK bands of the doped cell in VASP (30 atoms): 636 s on 16 vCPUs (Intel Xeon).", "LAK bands of the undoped cell in VASP (30 atoms): 1,104 s on 16 vCPUs (AMD EPYC).", "HSE06 bands of the doped cell in VASP (30 atoms): 2,545 s on 32 vCPUs (Intel Xeon).", "HSE06 bands of the undoped cell in VASP (30 atoms): 2,550 s on 32 vCPUs (AMD EPYC)."]}